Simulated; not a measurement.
{"formula": "GeTe", "space_group": "R3m", "property": "a dopant's or impurity's charge states, levels and formation energy", "of": {"defect": "Nb on Ge's site"}, "series": ["Guests on Ge's site in GeTe (R3m)", "Nb on Ge's site in different crystals"], "results": {"r²SCAN+rVV10": {"method": {"name": "r²SCAN+rVV10 supercell at one k-point, searched from several starting structures in PBEsol, corrected for its size, and set against HSE06's band edges, with the energies of the states that are stable or nearly so from a larger supercell of 100 atoms at four k-points", "program": "VASP 6.6.1 for the supercells and the alignment of the band edges, and our DFT code for the host's permittivities, gap in HSE06 and competing phases, with our own scripts for the search, the relaxations and the size correction", "known_error": "As it's run here, against 33 measured levels of 4d and 5d metals on a site (21 in Si or Ge), this method was 0.18 eV off on average, or 14% of the gap (35% at worst), and mostly too high, where guessing mid-gap is 26% off. Any that it didn't find in the gap (5) count as at its edge. That passed our mark. For impurities of all sorts it missed our pass mark in Ge, since it lacked over a fifth of the levels and it often mistook the change from one guest to another: 29 levels were 24% of the gap off on average, and mostly too high. The tests of the method as it's run here weren't blind: the calculation, and our rules for which values count, were refined after results on those cases had been seen, though nothing was fitted to them. Formation energies were checked only for 8 interstitial 3d metals in Si, and were 0.43 eV (16%) from measured ones on average, and mostly too low.", "formation_energies": "They are VASP's, all lowered by 0.02 eV, which is our DFT code's difference from it on single points at a charge of 0, each with its own elements. That is because VASP's PAW files here are lighter."}, "values": {"host_band_gap_in_HSE06_eV": 0.72, "stable_charges": [2, 1, 0], "transition_levels": [{"charges": "+2/+1", "above_valence_band_eV": 0.05, "below_conduction_band_eV": 0.67}, {"charges": "+1/0", "above_valence_band_eV": 0.22, "below_conduction_band_eV": 0.5}], "formation_energy_with_fermi_level_at_valence_band_top_eV": {"+3": 1.85, "+2": 1.84, "+1": 1.89, "0": 2.11, "-1": 3.21, "-2": 3.83, "-3": 4.68}, "formation_energy_with_fermi_level_in_mid_gap_eV": 2.11, "growth_for_these_energies": {"favours_the_defect": "most", "chemical_potentials_from_elements_at_0_K_eV": {"Nb": -1.75, "Ge": 0.0}, "in_equilibrium_with": ["elemental Ge", "solid GeNb₂Te₄ from the Materials Project"]}, "unpaired_electrons": {"+2": 1, "+1": 2, "0": 3}, "capture_of_a_carrier": {"check_of_the_relaxation_energy": {"method": "r²SCAN+rVV10 in VASP, on its own structures, corrected for each cell's size", "in_the_first_supercell_at_one_k_point_eV": 0.1, "in_100_atoms_with_four_k_points_eV": 0.12}, "charge_before": 1, "captures": "electron", "zero_phonon_line_eV": 0.5, "relaxation_energy_eV": 0.1, "mean_phonon_energy_meV": null, "huang_rhys_factor": null, "classical_barrier_to_nonradiative_capture_eV": null, "emission_peak_if_radiative_eV": 0.4, "emission_width_at_300_K_eV": 0.17}}, "bader_charges": {"method": "Bader's partition of r²SCAN+rVV10's density in our DFT code, on VASP's structures and spins, in units of e. They are usually much smaller than formal charges.", "by_the_cell's_charge": {"+2": {"guest": 1.3, "atom_that_it_replaces": 0.39, "nearest_neighbours": [{"element": "Te", "count": 6, "mean_charge": -0.46, "in_the_perfect_crystal": -0.39}]}, "+1": {"guest": 1.18, "atom_that_it_replaces": 0.39, "nearest_neighbours": [{"element": "Te", "count": 6, "mean_charge": -0.49, "in_the_perfect_crystal": -0.39}]}, "0": {"guest": 1.02, "atom_that_it_replaces": 0.39, "nearest_neighbours": [{"element": "Te", "count": 6, "mean_charge": -0.51, "in_the_perfect_crystal": -0.39}]}}}, "second_code": {"method": "Our DFT code repeated the stable states in r²SCAN+rVV10 as single points on VASP's structures and spins, with its own PAW files and its own energies of the elements. It then searched each for a lower electronic state, with the spin free and the atoms held. The structures, the band edges, any change in a larger supercell and any hydrogen-like estimate are taken from the first calculation, so those aren't checked.", "levels_above_valence_band": {"(+2/+1)": {"VASP_eV": 0.05, "dft_eV": 0.03, "difference_as_percent_of_the_gap": -2.2}, "(+1/0)": {"VASP_eV": 0.22, "dft_eV": 0.22, "difference_as_percent_of_the_gap": -0.6}}, "formation_energy_from_the_elements_in_mid_gap": {"VASP_eV": 0.38, "dft_eV": 0.36, "difference_as_percent": -5.3}, "search_by_charge": {"+2": "It found no state more than 0.05 eV lower.", "+1": "It found no state more than 0.05 eV lower.", "0": "It found no state more than 0.05 eV lower."}}}, "HSE06": {"method": {"name": "HSE06 supercell at one k-point, with the atoms relaxed from where r²SCAN+rVV10 left them after a search in PBEsol, and corrected for its size, with r²SCAN+rVV10's changes of energy in a larger supercell of 100 atoms at four k-points", "program": "Our DFT code, after the semilocal runs in VASP 6.6.1, with our own scripts for the search, the relaxations and the size correction", "known_error": "As it's run here, against 33 measured levels of 4d and 5d metals on a site (21 in Si or Ge), this method was 0.12 eV off on average, or 10% of the gap (32% at worst), and mostly too high, where guessing mid-gap is 26% off. Any that it didn't find in the gap (6) count as at its edge. That passed our mark. For impurities of all sorts it missed our pass mark in Ge, since it lacked over a fifth of the levels and it often mistook the change from one guest to another: 30 levels were 24% of the gap off on average, and mostly too high. The tests of the method as it's run here weren't blind: the calculation, and our rules for which values count, were refined after results on those cases had been seen, though nothing was fitted to them."}, "values": {"host_band_gap_eV": 0.72, "stable_charges": [1, 0], "transition_levels": [{"charges": "+1/0", "above_valence_band_eV": 0.18, "below_conduction_band_eV": 0.54}], "capture_of_a_carrier": {"check_of_the_relaxation_energy": {"method": "r²SCAN+rVV10 in VASP, on its own structures, corrected for each cell's size", "in_the_first_supercell_at_one_k_point_eV": 0.1, "in_100_atoms_with_four_k_points_eV": 0.12}, "charge_before": 1, "captures": "electron", "zero_phonon_line_eV": 0.54, "relaxation_energy_eV": 0.12, "mean_phonon_energy_meV": 13, "huang_rhys_factor": 9.3, "classical_barrier_to_nonradiative_capture_eV": 0.36, "emission_peak_if_radiative_eV": 0.42, "emission_width_at_300_K_eV": 0.19}}}, "DD-RSH-CAM": {"method": {"name": "DD-RSH-CAM supercell at one k-point, with the atoms relaxed from where r²SCAN+rVV10 left them after a search in PBEsol, and also from where the other hybrid did, and corrected for its size, with r²SCAN+rVV10's changes of energy in a larger supercell of 100 atoms at four k-points", "program": "Our DFT code, after the semilocal runs in VASP 6.6.1, with our own scripts for the search, the relaxations and the size correction", "known_error": "As it's run here, against 31 measured levels of 4d and 5d metals on a site (21 in Si or Ge), this method was 0.17 eV off on average, or 13% of the gap (32% at worst), and mostly too high, where guessing mid-gap is 25% off. Any that it didn't find in the gap (6) count as at its edge. That passed our mark. It gave no value for 2 more. For impurities of all sorts it missed our pass mark in Ge, since it lacked over a fifth of the levels and it often mistook the change from one guest to another: 30 levels were 23% of the gap off on average, and mostly too high. The tests of the method as it's run here weren't blind: the calculation, and our rules for which values count, were refined after results on those cases had been seen, though nothing was fitted to them."}, "values": {"host_band_gap_eV": 0.54, "stable_charges": [1, 0], "transition_levels": [{"charges": "+1/0", "above_valence_band_eV": 0.09, "below_conduction_band_eV": 0.45}]}}}, "agreement": "The functionals r²SCAN+rVV10, HSE06 and DD-RSH-CAM agree that this defect can turn positive (a donor level), but not on its charges: in r²SCAN+rVV10 it is stable at a charge of +2, +1 and 0; in HSE06 and DD-RSH-CAM at +1 and 0. A level counts here however deep it is, and needn't dope the crystal. The one level that can be compared is (+1/0): r²SCAN+rVV10, HSE06 and DD-RSH-CAM put it 31%, 25% and 17% of the way up their gaps, and differ by 14% of the gap. These results aren't independent: the hybrids start from r²SCAN+rVV10's structures and spins, or from each other's, and try no other charge, and r²SCAN+rVV10 takes HSE06's band edges.", "formation_energy_from_the_elements_in_mid_gap": {"about": "The guest comes from its element at 0 K, and any atom that it replaces returns to its own, so no compound limits their chemical potentials. The Fermi level is in the middle of HSE06's gap, and each method has its own lowest charge there. The elements have r²SCAN's structures and magnetic orders in each method, but for weak moments and moves worth under 0.05 eV, and any change that r²SCAN found in a larger supercell is added in each. Unless it's noted otherwise, the r²SCAN and rev-vdW-DF2 values are VASP's, shifted by our DFT code's difference from it on single points in r²SCAN. The HSE06 value comes from the same code and supercells as its levels, with no dispersion forces. The rev-vdW-DF2 value comes from single points in VASP on r²SCAN's structures and spins, at each charge within 0.5 eV of the lowest in r²SCAN. HSE06's and rev-vdW-DF2's formation energies haven't been checked against measurements. The charge in mid-gap is 0 in r²SCAN+rVV10, 0 in HSE06, +1 in rev-vdW-DF2. HSE06's value rests on elemental Nb, and a hybrid is poorly suited to a metal with partly filled d bands.", "r²SCAN+rVV10": {"program": "VASP, shifted towards our DFT code", "charge": 0, "energy_eV": 0.36}, "HSE06": {"program": "our DFT code", "charge": 0, "energy_eV": 0.19, "by_charge_with_fermi_level_at_valence_band_top_eV": {"+1": 0.01, "0": 0.19}}, "rev-vdW-DF2": {"program": "VASP, shifted towards our DFT code", "charge": 1, "energy_eV": 1.18}, "agreement": {"on_the_sign": "they agree", "spread_eV": 0.99, "spread_as_percent_of_the_mean_size": 172}}, "explaining_quantities": {"about": "These are for the first supercell, and the charges that came out stable, except those whose energy is only an estimate. Each functional relaxes from the last one's structure, and stops once it's predicted to gain under 8 meV more (16 in r²SCAN, after its first step), so distances may be a few hundredths of an Å off its own minimum, or still the last one's. One k-point can split bonds that should be equal, by as much as 6% for a soft centre in a narrow gap, and so a splitting of that size doesn't show a real distortion. A guest's move off its site may be false too. Orbitals are Kohn–Sham ones at the supercell's one k-point, which misses the band edges, and count from that functional's own valence-band top with no correction for the cell's charge, so they aren't transition levels. The nearest atoms needn't all be bonded.", "host_band_edges_on_r²SCAN+rVV10's_structure_with_the_mean_potentials_aligned": {"r²SCAN+rVV10": {"valence_band_top_eV": 0.0, "conduction_band_bottom_eV": 0.52}, "HSE06": {"valence_band_top_eV": -0.11, "conduction_band_bottom_eV": 0.61}}, "host_static_permittivity_in_r²SCAN_principal_values": [39.2, 105.8, 105.8], "r²SCAN+rVV10": {"moments_and_shares": "within VASP's atomic spheres", "nearest_atoms_of_the_replaced_atom_Å": {"Te": [2.8, 2.86, 2.86, 3.17, 3.18, 3.23]}, "by_charge": {"+2": {"nearest_atoms_Å": {"Te": [2.84, 2.84, 2.87, 2.89, 2.9, 2.93]}, "guest_off_its_site_Å": 0.37, "largest_move_of_a_host_atom_Å": 0.24, "the_cell's_moment_μB": 1, "moment_on_the_guest_μB": 0.95, "highest_filled_orbital": {"eV": -0.22, "percent_on_the_guest": 45}, "lowest_empty_orbital": {"eV": 0.11, "percent_on_the_guest": 63}}, "+1": {"nearest_atoms_Å": {"Te": [2.86, 2.87, 2.87, 2.93, 2.93, 3.01]}, "guest_off_its_site_Å": 0.3, "largest_move_of_a_host_atom_Å": 0.19, "the_cell's_moment_μB": 2, "moment_on_the_guest_μB": 1.46, "highest_filled_orbital": {"eV": -0.19, "percent_on_the_guest": 49}, "lowest_empty_orbital": {"eV": 0.28, "percent_on_the_guest": 64}}, "0": {"nearest_atoms_Å": {"Te": [2.86, 2.88, 2.88, 2.99, 3.0, 3.02]}, "guest_off_its_site_Å": 0.21, "largest_move_of_a_host_atom_Å": 0.11, "the_cell's_moment_μB": 3, "moment_on_the_guest_μB": 1.89, "highest_filled_orbital": {"eV": 0.08, "percent_on_the_guest": 59}, "lowest_empty_orbital": {"eV": 0.78, "percent_on_the_guest": 10}}}}, "HSE06": {"moments_and_shares": "Hirshfeld's and Voronoi's, in our DFT code", "nearest_atoms_of_the_replaced_atom_Å": {"Te": [2.8, 2.86, 2.86, 3.18, 3.18, 3.23]}, "by_charge": {"+1": {"nearest_atoms_Å": {"Te": [2.86, 2.86, 2.87, 2.91, 2.91, 2.99]}, "guest_off_its_site_Å": 0.32, "largest_move_of_a_host_atom_Å": 0.2, "the_cell's_moment_μB": 2, "moment_on_the_guest_μB": 1.7, "highest_filled_orbital": {"eV": -0.36, "percent_on_the_guest": 24}, "lowest_empty_orbital": {"eV": 0.63, "percent_on_the_guest": 52}}, "0": {"nearest_atoms_Å": {"Te": [2.87, 2.88, 2.88, 2.99, 2.99, 3.01]}, "guest_off_its_site_Å": 0.23, "largest_move_of_a_host_atom_Å": 0.11, "the_cell's_moment_μB": 3, "moment_on_the_guest_μB": 2.3, "highest_filled_orbital": {"eV": -0.08, "percent_on_the_guest": 39}, "lowest_empty_orbital": {"eV": 1.06, "percent_on_the_guest": 5}}}}, "DD-RSH-CAM": {"moments_and_shares": "Hirshfeld's and Voronoi's, in our DFT code", "nearest_atoms_of_the_replaced_atom_Å": {"Te": [2.81, 2.87, 2.87, 3.17, 3.17, 3.22]}, "by_charge": {"+1": {"nearest_atoms_Å": {"Te": [2.86, 2.86, 2.86, 2.91, 2.91, 2.99]}, "guest_off_its_site_Å": 0.29, "largest_move_of_a_host_atom_Å": 0.2, "the_cell's_moment_μB": 2, "moment_on_the_guest_μB": 1.7, "highest_filled_orbital": {"eV": -0.35, "percent_on_the_guest": 25}, "lowest_empty_orbital": {"eV": 0.41, "percent_on_the_guest": 49}}, "0": {"nearest_atoms_Å": {"Te": [2.86, 2.88, 2.88, 2.99, 2.99, 3.01]}, "guest_off_its_site_Å": 0.2, "largest_move_of_a_host_atom_Å": 0.11, "the_cell's_moment_μB": 3, "moment_on_the_guest_μB": 2.27, "highest_filled_orbital": {"eV": -0.08, "percent_on_the_guest": 40}, "lowest_empty_orbital": {"eV": 0.85, "percent_on_the_guest": 5}}}}}, "structure": {"host": {"relaxed_in": "r²SCAN+rVV10", "relaxed_by": "our DFT code", "cell": {"a": 4.171, "c": 10.808}, "sites": [["Ge", "3a", 0, 0, 0], ["Te", "3a", 0, 0, 0.4678]], "starting_structure": "a calculated one from the Materials Project"}, "defect_in_r²SCAN+rVV10": {"supercell_vectors_Å": [[0.0, 0.0, -10.808], [10.428, 6.021, -3.603], [0.0, -12.042, -3.603]], "the_16_nearest_atoms_from_the_guest_by_charge_Å": {"+2": [["Te", 2.02, -1.12, 1.66], ["Te", 0.04, 2.3, 1.66], ["Te", -1.96, -1.14, 1.77], ["Te", -2.03, 1.2, -1.67], ["Te", 0.03, -2.36, -1.68], ["Te", 2.05, 1.18, -1.72], ["Ge", -0.01, 2.4, -3.25], ["Ge", 2.07, -1.22, -3.26], ["Ge", -2.1, -1.22, -3.25], ["Ge", -4.17, -0.02, 0.36], ["Ge", -2.09, -3.61, 0.36], ["Ge", 2.1, 3.61, 0.33], ["Ge", -2.13, 3.59, 0.36], ["Ge", 4.18, 0.01, 0.33], ["Ge", 2.05, -3.66, 0.35], ["Ge", 2.06, 1.18, 4.0]], "+1": [["Te", -1.97, -1.14, 1.74], ["Te", 2.08, -1.1, 1.64], ["Te", 0.09, 2.35, 1.64], ["Te", -1.96, 1.25, -1.78], ["Te", 0.11, -2.32, -1.78], ["Te", 2.08, 1.2, -1.82], ["Ge", -2.06, -1.19, -3.31], ["Ge", -4.14, -0.01, 0.31], ["Ge", -2.08, -3.58, 0.31], ["Ge", 0.04, 2.45, -3.36], ["Ge", 2.13, -1.19, -3.37], ["Ge", -2.07, 3.62, 0.3], ["Ge", 2.1, -3.61, 0.3], ["Ge", 2.13, 3.63, 0.27], ["Ge", 4.21, 0.02, 0.27], ["Ge", -0.01, -2.38, 3.91]], "0": [["Te", -2.01, -1.16, 1.68], ["Te", 2.09, -1.15, 1.62], ["Te", 0.05, 2.38, 1.62], ["Te", 0.03, -2.31, -1.9], ["Te", -1.99, 1.19, -1.9], ["Te", 2.03, 1.17, -1.9], ["Ge", -2.1, -3.59, 0.23], ["Ge", -2.06, 3.62, 0.23], ["Ge", -4.17, -0.03, 0.24], ["Ge", 2.11, -3.6, 0.23], ["Ge", 2.07, 3.63, 0.21], ["Ge", 4.18, -0.02, 0.21], ["Ge", -2.09, -1.2, -3.45], ["Ge", 0.0, 2.42, -3.45], ["Ge", 2.1, -1.21, -3.45], ["Ge", -0.04, -2.4, 3.81]]}}}, "notes": {"on all the methods": ["Charges from +3 to −3 were calculated, in a supercell of 50 atoms whose images lie 10.8 Å apart. There, at one mean-value k-point, away from Γ, VASP relaxed 103 defect structures with PBEsol, and then, with r²SCAN+rVV10, the best at each charge that the defect held. A relaxation stops, often at its first step in the second functional, once it is predicted to gain under 4 meV more in the first or 8 meV in the second (16 after its first step), and that gain is counted. One that runs out of steps may have up to 50 meV left. The size correction (after Kumagai and Oba) uses a static permittivity of 39 to 106 by axis. Of the structures in PBEsol, 52 began from random distortions, at charges of +3, +2, +1, 0, −1, −2 and −3, and 17 of these came to no usable end. Where PBEsol left other forms near the best there, the lowest few were relaxed in r²SCAN+rVV10 too. Last, six in PBEsol began from the best structure of a nearby charge. That stage, with its finds carried to nearby charges, lowered the first supercell's own state by 0.12 eV at −1 and 0.12 eV at −3.", "Only the nearest neighbours are listed, so longer bonds may be left out.", "Every value leaves out spin–orbit coupling, which in r²SCAN+rVV10 narrows the host's gap by 0.10 eV (20%).", "The host was relaxed with its symmetry kept. On a coarser k-mesh that both codes took, VASP's gap with the supercell's PAW files differs from our DFT code's in HSE06 by −0.020 eV (−2.7%), and in DD-RSH-CAM by +0.030 eV (+5.5%).", "DD-RSH-CAM's share of exact exchange comes from the electronic permittivity in r²SCAN, and wasn't made self-consistent. Fitted to the screening in the random-phase approximation on r²SCAN's bands, its inverse range is 1.21 Å⁻¹.", "The search can still miss a lower structure. In 91 settled defects of a random sample, twelve further random starting structures at each charge that they held lowered the least energy at some Fermi level by over 0.1 eV in 11, in r²SCAN's first supercell. The median of those falls was 0.4 eV (17% of the gap), and the largest 1.9 eV. Counting unstable charges too, 27 of 424 states fell by over 0.1 eV. This record's values include no such further random structures.", "At a charge of −1 and −3, the stage with random starts replaced the search's earlier state, for a gain of under 0.5 eV. That earlier state didn't go on to any larger supercell or hybrid, where it could be the lower. ", "To scale any error here, 0.1 eV is 14% of this crystal's gap in HSE06. The tests and other runs of ours that the methods' notes cite mostly used earlier builds of the programs."], "on r²SCAN+rVV10": ["Aligned by the mean electrostatic potential, HSE06's valence-band top lies 0.11 eV below r²SCAN+rVV10's, and its conduction-band bottom 0.09 eV above r²SCAN+rVV10's, whose gap is 0.52 eV with the supercell's settings. Unless it is said below, a deep level stays put while those edges move, so its depth changes by that edge's shift.", "With r²SCAN+rVV10, VASP also relaxed the states that are stable or nearly so in a larger supercell, of 100 atoms whose images lie 14.0 Å apart, and corrected them likewise. That changed their energies by −0.32 eV at +3, −0.21 eV at +2, −0.14 eV at +1, −0.16 eV at 0, −0.07 eV at −1, −0.08 eV at −2 and +0.19 eV at −3. In that cell they and the perfect crystal were last relaxed with four k-points in place of one, which by itself changed their energies by up to 0.18 eV, except that a state with a trapped or a widely spread carrier kept one, and takes that change from a state without it. One k-point had distorted the perfect crystal there, by 0.06 Å (root mean square), which the four undid. The first supercell keeps such a distortion, of 0.04 Å in r²SCAN+rVV10, so its structures are less sure. The results include those changes, while the structures and the relaxation that follows a capture are the first cell's. Any other charge takes the change of the nearest one that was repeated. Counting from the valence-band top, the first cell alone gave (+1/0) at 0.25 eV. A still larger cell might move the formation energy by up to as much again, either way.", "No negative state was found to be stable in the gap (though the crossing (0/−2) lies only 0.14 eV inside the conduction band).", "At a charge of +2, with one unpaired electron and 76% of the atoms' spin on one Nb, it has 6 Te at 2.84 to 2.93 Å, where Ge had 6 Te at 2.81 to 3.23 Å, and lies 0.4 Å off the site. At a charge of +1, with two unpaired electrons and 77% of the atoms' spin on one Nb, it has 6 Te at 2.86 to 3.01 Å, where Ge had 6 Te at 2.81 to 3.23 Å, and lies 0.3 Å off the site. At a charge of 0, with three unpaired electrons and 78% of the atoms' spin on one Nb, it has 6 Te at 2.86 to 3.02 Å, where Ge had 6 Te at 2.81 to 3.23 Å.", "At a charge of −3 it or the atoms near it can rearrange, but the best such structure that was found misses being stable by 0.41 eV where it comes nearest: it has 3 Ge at 2.69 to 2.84 Å and 6 Te at 2.93 to 3.09 Å, where Ge had 6 Te at 2.81 to 3.23 Å, and lies 0.8 Å off the site, and 3 Ge atoms have moved 0.8 to 1.0 Å towards the defect's site.", "At a charge of +1 the defect can capture an electron from the conduction-band bottom, which frees 0.50 eV. The atoms then move, by 2.4 amu^½ Å in mass-weighted distance, and give 0.10 eV to phonons, so the emission peaks at 0.40 eV. Of that relaxation, 0.03 eV is the correction for the cell's size, mostly for the ions' polarisation beyond it. The motion and its forces are only those within the cell. They relax too little within the cell for the phonons' energy to be told from noise, but by a classical estimate the band is 0.17 eV wide at half its height at 300 K. As it came, that energy is 13 meV, for a Huang–Rhys factor of 7.9, which is only for information. The two states' parabolas cross 0.39 eV up, which is the classical barrier to capture without light. Any error in HSE06's gap passes into these energies. This isn't the light of a transition within Nb's own d or f shells, which wasn't calculated. With so little relaxation the barrier can't be told from noise either. In our tests of an earlier version of this method in GaN, emission peaks were 0.15 to 0.9 eV too low, or 4 to 26% of its gap.", "Where Nb has a partly filled d or f shell, its levels are less sure, since r²SCAN misplaces such a shell. That near the valence-band top, and at so high a charge, (+2/+1) may not lie in the gap at all, given the error of the correction for the cell's size.", "At a charge of +3 and −1, where it isn't stable, the last carriers may be the band's own, which only so small a cell holds near the defect. The level (+2/+1) lies inside r²SCAN's own valence band, and would leave the gap if it moved with that edge to HSE06's. The charge +1 is stable by only 0.09 eV, which is within this method's error, so it may not be stable at all.", "The chemical potentials rest on energies at 0 K in r²SCAN+rVV10, by our DFT code, of the elements, the host and any competing phases, each relaxed within its symmetry and searched for lower magnetic states in small cells. Those phases were picked from lists of known and predicted crystals by earlier calculations and learned potentials' estimates, so one may have been missed. Unmeasured cells that seem to be only the host with a little of the guest weren't counted."], "on HSE06": ["Our DFT code then relaxed the perfect cell and nine of the defect's structures in HSE06, on the same lattice but without dispersion forces. The perfect cell's atoms moved by up to 0.01 Å, which gained 0.01 eV, and the defect's structures were given the same moves beforehand. The valence-band top and the gap of 0.72 eV are HSE06's by our DFT code for the crystal's own cell, whose atoms were relaxed likewise, but on a k-mesh and with its symmetry kept. That hardly changed the gap.", "At each structure's end our DFT code searched for a lower electronic state, with the net spin free. The atoms were held in that search, so it can miss a state that is lower only once they have moved. For the states that count it found none more than 0.03 eV lower.", "With r²SCAN+rVV10, VASP also relaxed the states that are stable or nearly so in a larger supercell, of 100 atoms whose images lie 14.0 Å apart, and corrected them likewise. That changed their energies by −0.32 eV at +3, −0.21 eV at +2, −0.14 eV at +1, −0.16 eV at 0, −0.07 eV at −1, −0.08 eV at −2 and +0.19 eV at −3. In that cell they and the perfect crystal were last relaxed with four k-points in place of one, which by itself changed their energies by up to 0.18 eV, except that a state with a trapped or a widely spread carrier kept one, and takes that change from a state without it. One k-point had distorted the perfect crystal there, by 0.06 Å (root mean square), which the four undid. The first supercell keeps such a distortion, of 0.04 Å in r²SCAN+rVV10, so its structures are less sure. HSE06 wasn't run in that cell, and its energies at those charges are given the same changes. Any other charge takes the change of the nearest one that was repeated.", "As the Fermi level rises through the gap, the defect's charge goes from +1 to 0. (+1/0) lies 0.18 eV above the valence-band top and 0.54 eV below the conduction-band bottom. No negative state was found to be stable in the gap (though the crossing (0/−2) lies only 0.17 eV inside the conduction band).", "Counting from the valence-band top, the study from r²SCAN+rVV10's energies, in the same gap, has (+2/+1) at 0.05 eV; (+1/0) at 0.22 eV.", "At a charge of +1, with two unpaired electrons and 81% of the atoms' spin on one Nb, it has 6 Te at 2.86 to 2.99 Å, where Ge had 6 Te at 2.81 to 3.24 Å, and lies 0.3 Å off the site. At a charge of 0, with three unpaired electrons and 77% of the atoms' spin on one Nb, it has 6 Te at 2.87 to 3.01 Å, where Ge had 6 Te at 2.81 to 3.24 Å.", "At a charge of −3 it can rearrange, but the best such structure that was found misses being stable by 0.54 eV where it comes nearest: it has 3 Ge at 2.68 to 2.84 Å and 6 Te at 2.91 to 3.06 Å, where Ge had 6 Te at 2.81 to 3.24 Å, and lies 0.8 Å off the site, and 3 Ge atoms have moved 0.8 to 1.0 Å towards the defect's site.", "The defect's own relaxation in HSE06 gained 0.05 eV at +3, 0.03 eV at +2, 0.01 eV at +1, 0.01 eV at 0, 0.03 eV at −1, 0.09 eV at −2 and 0.02 eV at −3.", "At a charge of +1 the defect can capture an electron from the conduction-band bottom, which frees 0.54 eV. The atoms then move, by 2.6 amu^½ Å in mass-weighted distance, and give 0.12 eV to phonons, so the emission peaks at 0.42 eV. Of that relaxation, 0.03 eV is the correction for the cell's size, mostly for the ions' polarisation beyond it. The motion and its forces are only those within the cell. By the forces that set off that motion, the phonons' mean energy is 13 meV, and so the Huang–Rhys factor is 9.3. That makes the band 0.09 eV wide at half its height in the cold, and 0.19 eV at 300 K. The two states' parabolas cross 0.36 eV up, which is the classical barrier to capture without light. Any error in HSE06's gap passes into these energies. Stiff modes rule the phonons' mean energy, so the Huang–Rhys factor is a lower bound. This isn't the light of a transition within Nb's own d or f shells, which wasn't calculated. This hybrid's light, as it's calculated here, wasn't checked against measurement.", "Where Nb has a partly filled d or f shell, its levels are less sure, since its starting structures and spins come from semilocal functionals, and a hybrid too can misplace such a shell."], "on DD-RSH-CAM": ["Our DFT code then relaxed the perfect cell and ten of the defect's structures in DD-RSH-CAM, on the same lattice but without dispersion forces. The perfect cell's atoms moved by up to 0.01 Å, which gained 0.01 eV, and the defect's structures were given the same moves beforehand. The valence-band top and the gap of 0.54 eV are DD-RSH-CAM's by our DFT code for the crystal's own cell, whose atoms were relaxed likewise, but on a k-mesh and with its symmetry kept. That narrowed the gap by 0.01 eV. DD-RSH-CAM's share of exact exchange falls from 100% at short range to 3% at long range, which is the inverse of the crystal's electronic permittivity, and is half way between at 0.4 Å.", "At each structure's end our DFT code searched for a lower electronic state, with the net spin free. The atoms were held in that search, so it can miss a state that is lower only once they have moved. For the states that count it found none more than 0.03 eV lower.", "At a charge of −2 the defect was also relaxed from the structure and spin that it has in HSE06, which gave the state that counts, whose gain on relaxing is from there.", "With r²SCAN+rVV10, VASP also relaxed the states that are stable or nearly so in a larger supercell, of 100 atoms whose images lie 14.0 Å apart, and corrected them likewise. That changed their energies by −0.32 eV at +3, −0.21 eV at +2, −0.14 eV at +1, −0.16 eV at 0, −0.07 eV at −1, −0.08 eV at −2 and +0.19 eV at −3. In that cell they and the perfect crystal were last relaxed with four k-points in place of one, which by itself changed their energies by up to 0.18 eV, except that a state with a trapped or a widely spread carrier kept one, and takes that change from a state without it. One k-point had distorted the perfect crystal there, by 0.06 Å (root mean square), which the four undid. The first supercell keeps such a distortion, of 0.04 Å in r²SCAN+rVV10, so its structures are less sure. DD-RSH-CAM wasn't run in that cell, and its energies at those charges are given the same changes. Any other charge takes the change of the nearest one that was repeated.", "As the Fermi level rises through the gap, the defect's charge goes from +1 to 0. (+1/0) lies 0.09 eV above the valence-band top and 0.45 eV below the conduction-band bottom. No negative state was found to be stable in the gap (though the crossing (0/−1) lies only 0.36 eV inside the conduction band).", "Counting from the valence-band top, the study from r²SCAN+rVV10's energies, in HSE06's gap of 0.7 eV, has (+2/+1) at 0.05 eV; (+1/0) at 0.22 eV. That puts (+2/+1) 0.67 eV and (+1/0) 0.50 eV below HSE06's conduction-band bottom.", "At a charge of +1, with two unpaired electrons and 81% of the atoms' spin on one Nb, it has 6 Te at 2.86 to 2.99 Å, where Ge had 6 Te at 2.82 to 3.22 Å, and lies 0.3 Å off the site. At a charge of 0, with three unpaired electrons and 76% of the atoms' spin on one Nb, it has 6 Te at 2.86 to 3.01 Å, where Ge had 6 Te at 2.82 to 3.22 Å.", "At a charge of −3 it can rearrange, but the best such structure that was found misses being stable by 0.75 eV where it comes nearest: it has 3 Ge at 2.70 to 2.85 Å and 6 Te at 2.91 to 3.05 Å, where Ge had 6 Te at 2.82 to 3.22 Å, and lies 0.8 Å off the site, and 3 Ge atoms have moved 0.8 to 1.0 Å towards the defect's site.", "The defect's own relaxation in DD-RSH-CAM gained 0.04 eV at +3, 0.01 eV at +2, 0.01 eV at +1, 0.00 eV at 0, 0.01 eV at −1, 0.02 eV at −2 and 0.01 eV at −3.", "Where Nb has a partly filled d or f shell, its levels are less sure, since its starting structures and spins come from semilocal functionals, and a hybrid too can misplace such a shell.", "The level (+1/0) lies so near the valence-band top that the charge +1 may not be stable."]}, "run_times": ["HSE06 single point, with a search for lower states, in our DFT code, 2 runs (50 atoms): 167 to 217 s each on 8 vCPUs (AMD EPYC).", "HSE06 relaxation, with a search for lower states, in our DFT code, 2 runs (50 atoms): 144 to 484 s each on 8 vCPUs (AMD EPYC).", "HSE06 band edges of the host in our DFT code (2 atoms): 6 s on 16 vCPUs (AMD EPYC).", "HSE06 relaxation of the host's own cell in our DFT code (2 atoms): 12 s on 8 vCPUs (AMD EPYC).", "HSE06 band edges of the host in our DFT code (2 atoms): 37 s on 8 vCPUs (Intel Xeon).", "HSE06 relaxation, with a search for lower states, in our DFT code, 8 runs (50 atoms): 13 to 31 s each on one H200.", "DD-RSH-CAM single point, with a search for lower states, in our DFT code (50 atoms): 220 s on 8 vCPUs (AMD EPYC).", "DD-RSH-CAM relaxation, with a search for lower states, in our DFT code, 3 runs (50 atoms): 124 to 414 s each on 8 vCPUs (AMD EPYC).", "DD-RSH-CAM band edges of the host in our DFT code (2 atoms): 9 s on 16 vCPUs (AMD EPYC).", "DD-RSH-CAM relaxation of the host's own cell in our DFT code (2 atoms): 9 s on 8 vCPUs (AMD EPYC).", "DD-RSH-CAM band edges of the host in our DFT code (2 atoms): 42 s on 8 vCPUs (Intel Xeon).", "DD-RSH-CAM relaxation, with a search for lower states, in our DFT code, 8 runs (50 atoms): 21 to 41 s each on one H200.", "HSE06 single point of a reference in our DFT code, 2 runs (1 to 2 atoms): 16 to 20 s each on 8 vCPUs (AMD EPYC).", "r²SCAN+rVV10 single point, with a search for lower states, in our DFT code, 4 runs (50 atoms): 74 to 102 s each on 8 vCPUs (AMD EPYC, Intel Xeon).", "r²SCAN+rVV10 single point of a reference in our DFT code, 2 runs (1 to 2 atoms): 4 to 5 s each on 8 vCPUs (AMD EPYC, Intel Xeon)."]}